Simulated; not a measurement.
{"formula": "Cs2AgScI6", "space_group": "Fm-3m", "property": "effective masses", "method": {"name": "r²SCAN+rVV10 without spin–orbit coupling or phonons, as the bare bands' conductivity masses, averaged over each edge's carriers at 300 K", "program": "The DFT code and BoltzTraP2 26.3.1", "known_error": "In our tests against HSE06 with spin–orbit coupling, r²SCAN's mean masses were 8% off for the electrons of 12 semiconductors and 13% off for the holes of nine, which were mostly too light."}, "notes": ["The distance to the next band is the least at one k-point, among the states within 0.1 eV of the edge.", "Spin–orbit coupling on its heavy atoms can change the masses markedly.", "Spin–orbit coupling splits a degenerate valence top, and in our tests on nine cubic crystals made the holes' density-of-states mass 1.8 times lighter.", "The remaining notes are on the crystal's structure and ground state.", "r²SCAN+rVV10 puts Cu's and Ag's filled d levels too high, so such a compound's gap is typically 1 to 2 eV too narrow, and can close.", "With spin–orbit coupling a gap in r²SCAN+rVV10 is usually too narrow, so it needn't be nearer the real one than the gap without."], "values": {"electron_mass_mₑ": 1.7, "electron_density_of_states_mass_mₑ": 2.9, "effective_density_of_conduction_states_at_300_K_per_cm3": 1.2e+20, "conduction_bottom_at": "X", "distance_to_the_next_conduction_band_eV": 0.0, "hole_mass_mₑ": 0.72, "hole_density_of_states_mass_mₑ": 5.8, "effective_density_of_valence_states_at_300_K_per_cm3": 3.5e+20, "valence_top_at": "L", "distance_to_the_next_valence_band_eV": 0.0}, "structure": {"cell": {"a": 11.728}, "sites": [["Cs", "8c", 0.25, 0.25, 0.25], ["Ag", "4a", 0, 0, 0], ["Sc", "4b", 0.5, 0.5, 0.5], ["I", "24e", 0.2546, 0, 0]], "relaxed_in": "r²SCAN+rVV10", "starting_structure": "a calculated one from the Open Quantum Materials Database"}, "ground_state": {"method": "r²SCAN+rVV10", "program": "dft", "energy_above_hull_meV_per_atom": 21, "magnetic_order": "none"}, "notes_on_the_results": {"notes": ["Two bands meet at the valence top, to within 5 meV."]}, "run_times": {"this_property": ["r²SCAN+rVV10 single point with band energies (10 atoms, 3×3×3 k-mesh, bands at 10 k-points): 14 s on 4 vCPUs (Intel Xeon).", "r²SCAN+rVV10 single point with band energies, 5 runs (10 atoms, 3×3×3 k-mesh): from 11 s (bands at 256 k-points) to 52 s (bands at 207 k-points) on 16 vCPUs, summing to 2.1 min.", "BoltzTraP2, band interpolation and Boltzmann transport (10 atoms, 10 bands, 510 irreducible k-points): 7 s on 4 vCPUs (AMD EPYC).", "Together these used 35 vCPU-minutes."]}}